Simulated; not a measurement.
{"formula": "TiCo", "space_group": "Pm-3m", "property": "the elastic constants, and the bulk, shear and Young's moduli", "method": {"name": "small strains, starting from the crystal as relaxed in LAK", "program": "VASP 6.6.1", "run_in": "LAK", "as_run": ["VASP strained the relaxed crystal, in LAK."], "in_general": "The cell is strained slightly along each independent direction, its atoms are relaxed, and the elastic constants are read from the stresses, in the ground state's own method and magnetic order. The moduli are Hill's means for a dense polycrystal at 0 K. They say how a perfect crystal gives at first, and nothing of when it yields or breaks. Our DFT code, VASP or ABINIT gives the forces and stresses, and our own scripts fit the constants to them. Outside our DFT code they also relax the atoms, and they correct VASP's stress for its cutoff."}, "notes": ["VASP strained the relaxed crystal, in LAK."], "values": {"bulk_modulus_in_GPa": 141, "shear_modulus_in_GPa": 93, "Young's_modulus_in_GPa": 228}, "structure": {"cell": {"a": 3.05}, "sites": [["Ti", "1a", 0, 0, 0], ["Co", "1b", 0.5, 0.5, 0.5]], "relaxed_in": "LAK", "starting_structure": "a calculated one from the Materials Project"}, "notes_on_the_results": {"notes": ["Elastic constants in GPa (atoms relaxed under strains of about 2%): C₁₁ = 259, C₁₂ = 81.6, C₄₄ = 95.9.", "A polycrystal, by Hill's mean: bulk modulus 141 GPa, shear modulus 92.9 GPa, Young's modulus 228 GPa, Poisson's ratio 0.23."]}, "run_times": {"this_calculation": ["The learned potential PET-OMat, finite-difference Hessian to precondition DFT's relaxation, 3 runs (2 atoms): 1 s each on 4 vCPUs (AMD EPYC), summing to 3 s.", "VASP, LAK relaxation in a fixed cell for the elastic constants, 2 runs (2 atoms, 27×27×27 k-mesh, spin-polarised, 1 step): 7.3 to 11 min each on 32 vCPUs (AMD EPYC).", "VASP, LAK relaxation in a fixed cell for the elastic constants (2 atoms, 27×27×27 k-mesh, spin-polarised, 1 step): 90 s on 16 vCPUs (AMD EPYC).", "Together these used 10 vCPU-hours."]}}